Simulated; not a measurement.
{"formula": "VPdPt", "space_group": "Imm2", "property": "orbital make-up of the electronic states", "method": {"name": "r²SCAN, with Löwdin's projections of the states", "program": "our DFT code", "known_error": "In our tests on 61 crystals, our DFT code and VASP agreed within 0.05 eV on a centre and 1 point on a share nine times in ten, but another choice of orbitals often changes a share by 10 to 60% of itself, and typically moves a centre by 0.1 eV, or by 0.3 for an early metal's d and 0.7 for a metal's p."}, "notes": ["Our DFT code projects the states on free atoms' orbitals, made orthogonal by Löwdin's method, and our own script averages over energy, so counts and shares are approximate.", "A shell's centre is the mean energy of the middle 80% of its filled states, over all its element's atoms, and its marks are the means around their 10% and 90% points. Its count includes its share of the bonds, so a formally empty shell has one too.", "Energies are from the Fermi level, and states are counted down to −12 eV, or −17 for V 3d. A shell may have gaps between its marks, so its centre is a mean and needn't be a level. Weight in a distant band can pull a mark far out, and the centre too.", "Densities of states are of both spins, and are converged to about 5%, except beside narrow peaks and in dips. Those at the Fermi level are averaged over about 0.1 eV, so beside a steep edge they take in its tail.", "The rest of the states lies in shells that aren't named, such as most elements' outer s, or in no orbital, as between the atoms. Most metals' empty p shells aren't projected on, so their neighbours' counts and shares take in part of that weight.", "These states are calculated without spin–orbit coupling, which would split Pt 5d."], "caution": "The crystal's structure or ground state is in some doubt; see the notes after the results.", "structure": {"cell": {"a": 2.735, "b": 3.816, "c": 8.312}, "sites": [["V", "2a", 0, 0, 0], ["Pd", "2a", 0, 0, 0.334], ["Pt", "2a", 0, 0, 0.6594]], "relaxed_in": "r²SCAN", "starting_structure": "a calculated one from the Open Quantum Materials Database"}, "values": {"filled_shells": {"V 3d": {"electrons_per_atom": 3.8, "centre_eV": -1.91, "lower_mark_eV": -5.1, "upper_mark_eV": -0.3}, "Pd 4d": {"electrons_per_atom": 9.2, "centre_eV": -3.4, "lower_mark_eV": -5.5, "upper_mark_eV": -1.3}, "Pt 5d": {"electrons_per_atom": 8.9, "centre_eV": -3.74, "lower_mark_eV": -5.7, "upper_mark_eV": -1.3}}, "states_at_the_fermi_level_per_eV_per_atom": 0.57, "mean_states_per_eV_per_atom_in_ranges_from_the_fermi_level": {"−1.5 to 0 eV": 1.1, "−0.3 to 0 eV": 0.65, "0 to 0.3 eV": 0.63, "0 to 1.5 eV": 0.86}, "shares_at_the_fermi_level_percent": {"V 3d": 55, "Pt 5d": 14, "Pd 4d": 14, "the rest": 18}, "states_at_the_fermi_level_per_eV_per_atom_of_its_element": {"V 3d": 0.93, "Pd 4d": 0.23, "Pt 5d": 0.24}}, "ground_state": {"method": "r²SCAN", "program": "our DFT code", "energy_above_hull_meV_per_atom": 12, "magnetic_order": "antiferromagnetic"}, "notes_on_the_results": {"notes": ["Within 1.5 eV of the Fermi level the density of states, per eV and atom and averaged over about 0.1 eV, is highest (1.78) at −1.40 eV. Within 1.5 eV of the Fermi level it is lowest (0.53) at −0.05 eV.", "The remaining notes are on the crystal's structure and ground state.", "The crystal lies 12 meV per atom above another structure of this formula, one from our own calculations in space group Cmcm.", "Only some starts reach its moments, and DFT often gives such a metal moments that the real one lacks, so this one's may not be real.", "In its magnetic order, a distortion strains the crystal by up to 0.2%, which is averaged out in the structure that is given."]}, "run_times": {"this_property": ["Our DFT code, r²SCAN single point with density of states (6 atoms, 648 k-points, 4,335-point k-mesh for the density of states, spin-polarised): 77 s on 16 vCPUs (AMD EPYC)."]}}